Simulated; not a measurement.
{"formula": "CuI", "space_group": "F-43m", "property": "an insulator's quasiparticle gap, as photoemission measures it", "method": {"name": "G₀W₀, starting from the crystal as relaxed in r²SCAN+rVV10", "program": "dft", "settings": {"start": "r²SCAN"}, "as_run": ["G₀W₀ from r²SCAN, by the DFT code, on the structure that r²SCAN+rVV10 relaxed in the DFT code, with the screening's full dependence on frequency and without spin–orbit coupling or phonons."], "by_quantity": ["band gap, least direct gap: G₀W₀ from r²SCAN"], "in_general": "One step of many-body perturbation theory corrects a starting functional's band edges for screened exchange and correlation. Excitons, phonons and spin–orbit coupling, which usually lower absorption edges, are left out. Started from r²SCAN it averaged 0.1 eV above 24 simple solids' measured gaps, and started from HSE06 0.3, scattering by 0.2. Those tests extrapolated the basis, where this calculation takes the DFT code's correction for it, and their errors needn't hold where compact d or f levels form a band edge. The DFT code calculates the quasiparticle levels. Our own scripts extrapolate them in k-points, apply the DFT code's correction for the incomplete basis, interpolate the corrections onto the crystal's denser bands, and for heavy atoms may estimate spin–orbit coupling from its effect in r²SCAN."}, "notes": ["G₀W₀ from r²SCAN, by the DFT code, on the structure that r²SCAN+rVV10 relaxed in the DFT code, with the screening's full dependence on frequency and without spin–orbit coupling or phonons."], "caution": "Some of these results are doubtful; see the notes after them.", "values": {"band_gap_by_G₀W₀_from_r²SCAN_in_eV": 2.97, "least_direct_gap_by_G₀W₀_from_r²SCAN_in_eV": 2.97, "excess_of_the_least_direct_gap_over_the_band_gap_by_G₀W₀_from_r²SCAN_in_eV": 0}, "structure": {"cell": {"a": 5.981}, "sites": [["Cu", "4a", 0, 0, 0], ["I", "4c", 0.25, 0.25, 0.25]], "relaxed_in": "r²SCAN+rVV10", "starting_structure": "a measured one from the Crystallography Open Database"}, "notes_on_the_results": {"notes": ["Band gap by G₀W₀: 2.97 eV, direct, at Γ.", "In r²SCAN without rVV10, G₀W₀'s two edge states lie 1.73 eV apart. With bare exact exchange in place of r²SCAN's exchange and correlation they would lie 11.5 eV apart, so screening takes back 8.6 eV. The quasiparticles' weights Z are 0.73 at the top and 0.81 at the bottom.", "Convergence: 125 k-points, with the screening and the empty bands cut off at 100 eV, give an unconverged 2.33 eV between the final edge states. Extrapolating the mesh, from 64 and 125 points, changes that by +0.05 eV. The DFT code's own correction for the incomplete basis, taken from two further runs on that finer mesh, one without it and one with it and with the program's own choice of bands and screening cutoff, changes those states' separation by +0.59 eV. The numerical error is about ±0.25 eV, mostly from the basis. That error's share from the basis isn't measured for this crystal, but is taken as 40% of the correction, and at least 0.25 eV.", "The compact d levels of Cu converge very slowly with the basis in GW, so where they form a band edge, the gap rests on the DFT code's correction for that basis, and may be off by a few tenths of an eV. Spin–orbit coupling narrows r²SCAN's gap by 0.15 eV, and with its effect on each edge G₀W₀ would give about 2.82 eV."], "on_the_method": {"caveats": ["The compact d levels of Cu converge very slowly with the basis in GW, so where they form a band edge, the gap rests on the DFT code's correction for that basis, and may be off by a few tenths of an eV.", "The numerical error is about ±0.25 eV, mostly from the basis. That error's share from the basis isn't measured for this crystal, but is taken as 40% of the correction, and at least 0.25 eV."], "uncertainty_of_the_calculation": {"band gap": "0.25 eV"}}}, "run_times": {"this_calculation": ["G₀W₀@r²SCAN quasiparticle energies with their ground state, 2 runs (2 atoms, 139 bands, 100 eV screening cutoff): 7 s (4×4×4 k-mesh) and 20 s (5×5×5 k-mesh) on 4 vCPUs (Intel Xeon).", "G₀W₀@r²SCAN quasiparticle energies without the basis correction, with their ground state (2 atoms, 5×5×5 k-mesh, 139 bands, 100 eV screening cutoff): 31 s on 4 vCPUs (Intel Xeon).", "G₀W₀@r²SCAN quasiparticle energies with the basis correction, with their ground state (2 atoms, 5×5×5 k-mesh, 100 bands, 101 eV screening cutoff): 25 s on 4 vCPUs (Intel Xeon).", "r²SCAN+rVV10 single point with band energies, 2 runs (2 atoms, 6×6×6 k-mesh): 2 s (bands at 9 k-points) and 2 s (bands at 1 k-point) on 4 vCPUs (Intel Xeon).", "r²SCAN single point, 2 runs (2 atoms): 2 s (9×9×9 k-mesh) and 6 s (6×6×6 k-mesh) on 4 vCPUs (Intel Xeon).", "r²SCAN single point with band energies, 3 runs (2 atoms, 6×6×6 k-mesh): from 2 s (bands at 8 k-points) to 3 s (bands at 45 k-points) on 4 vCPUs (Intel Xeon), summing to 7 s.", "r²SCAN+SOC single point with band energies (2 atoms, 6×6×6 k-mesh, with a search for the band edges over many further k-points): 10 s on 4 vCPUs (Intel Xeon).", "Together these used 7.5 vCPU-minutes."]}}